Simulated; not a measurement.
{"formula": "MgIn12Sn6", "space_group": "R-3", "property": "Mössbauer parameters", "of": {"nucleus": "119Sn"}, "method": {"name": "r²SCAN", "program": "dft", "known_error": "In our tests its isomer shifts missed 27 measured ones by 0.12 mm/s on average, and its splittings were typically a quarter off, and too large for tin(II)."}, "notes": ["The parameters are for atoms at rest. Velocities are for the γ ray of 23.87 keV. The splitting has the sign of eQVzz, for the excited level's tabulated quadrupole moment Q of −132 mb (Stone, IAEA, INDC(NDS)-0833, 2021).", "The isomer shift is against CaSnO₃ or SnO₂, from the density at the nucleus by a straight line that is fitted to the measured shifts of 27 sites. How well it ranks similar crystals hasn't been tested.", "Spin–orbit coupling is left out, which can move the gradients at and beside In and Sn. In our tests it moved some heavy elements' by next to nothing, and Bi's in Bi₂Se₃ by over half.", "The remaining notes are on the crystal's structure and ground state.", "r²SCAN puts grey tin, the reference for Sn, about 0.1 eV per atom too far below white tin, the metal (against the real difference in Mehl et al., arXiv:2010.07168). So a metal's formation energy can be about 0.1 eV too high for each Sn atom, as our fit to measured intermetallics also finds, with a wide scatter. That changes its energy above the hull only where elemental Sn is a competing phase."], "caution": "The crystal's structure or ground state is in some doubt; see the notes after the results.", "values": {"sites": {"Sn": {"isomer_shift_mm_per_s": 2.66, "quadrupole_splitting_mm_per_s": -0.71, "Vzz_1e21_V_per_m2": 8.0, "asymmetry": 0.63, "Vzz_axis": "at 83° to its shortest bond (to Mg)"}}}, "structure": {"cell": {"a": 14.716, "c": 8.31}, "sites": [["Mg", "3a", 0, 0, 0], ["In", "18f", 0.0413, 0.2417, 0.0273], ["In", "18f", 0.038, 0.4433, 0.1105], ["Sn", "18f", 0.0706, 0.1437, 0.7031]], "relaxed_in": "r²SCAN", "starting_structure": "a calculated one from the Alexandria database"}, "ground_state": {"method": "r²SCAN", "program": "dft", "energy_above_hull_meV_per_atom": 79, "magnetic_order": "none"}, "notes_on_the_results": {"notes": ["By Löwdin's projections, Sn's valence shell holds 1.56 s and 2.48 p electrons, of which the p orbital along the axis of Vzz holds 0.75 electrons, and the two across it 0.87 each on average. These counts move charge from anions to cations, so they compare only between sites with like neighbours, and to about 0.03 electron. In our tests an imbalance of under 0.2 electron followed the gradient poorly. In a few test crystals an s electron was worth about +3.6 mm/s of shift, and a p electron −0.4.", "The remaining notes are on the crystal's structure and ground state.", "The crystal's relaxation moved far from the starting structure."]}, "run_times": {"this_property": ["r²SCAN single point with electric field gradients, 2 runs (19 atoms): 16 s (6×6×6 k-mesh) and 38 s (392 k-points) on 16 vCPUs (Intel Xeon).", "r²SCAN single point (19 atoms, 6×6×6 k-mesh): 30 s on 16 vCPUs (Intel Xeon).", "Together these used 22 vCPU-minutes."]}}